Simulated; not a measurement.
{"material": "amorphous Zr₆₃Ta₂₀La₁₇ oxide", "family": "amorphous high-κ oxides", "design": {"base": "Zr", "second": "La", "second_percent": 17, "third": "Ta", "third_percent": 20, "fourth": null, "fourth_percent": 0, "nitrogen": 0}, "nominal_atomic_percent": {"La": 5.64, "O": 66.83, "Ta": 6.63, "Zr": 20.9}, "method": "One cell of this glass, which learned potentials quenched from the melt and DFT then relaxed. One cell's values scatter about the glass's. Springs kept the hot anions from pairing. So fast a quench leaves more disorder than a real glass has, and the composition may really crystallise or unmix. VASP then calculated the cells in r²SCAN+rVV10 at one k-point, without spin. A learned potential proposes how the ions follow a strain or a field, and directions in which it slides are pinned. That can leave one cell's modulus a fifth too high. The moduli are Voigt's averages, an upper bound. Neighbours are counted within 1.32 times the cation's usual distance to its three nearest anions, and their means are over the cations. The mean bond length averages each kind of bond's median. The formation energy is from the elements' crystals and molecules, with no correction. The electrons' responses are plain r²SCAN's. The spectrum is of independent electrons on a finer mesh, with the empty bands raised by HSE06's shift. Tauc's line is fitted where α is 30,000 to 200,000 per cm, and no gap is given where it ends well below the cells' lowest transitions. The index is at 633 nm, from ε∞ in a finite field, with that spectrum's dispersion.", "check_against_measurements": {"summary": "Against measurements on dense films and bulk glasses of oxides and oxynitrides, this method's mean error, and its root-mean-square error in a change, were: density 1% low and 5% (45 cases); Young's modulus 18% low and 21% (29 cases); index 1% high and 3% (34 cases); dielectric constant κ 3% low and 37% (76 cases); Tauc gap 13% low and 23% (31 cases, and 1 with no value). Over amorphous materials of all sorts, they were 1% high and 2% for 50 bond lengths, and 1% high and 13% for 53 coordination numbers. No formation energy or thermal conductivity was compared.", "properties": {"density": {"bar": "met", "least_change_taken_as_resolved": "12%"}, "Young's modulus": {"bar": "missed, with an error in a change of 21% (23% among films), against a bar of 11% and 64% for predicting no change", "least_change_taken_as_resolved": "26%"}, "refractive index": {"bar": "missed, with an error in a change of 4.1% among films, against a bar of 3.5% and 19% for predicting no change", "least_change_taken_as_resolved": "7%"}, "dielectric constant κ": {"bar": "missed, with an error in a change of 37% (45% among films), against a bar of 15% and 90% for predicting no change", "least_change_taken_as_resolved": "57%"}, "Tauc gap": {"bar": "missed, with an error in a change of 23%, against a bar of 9% and 39% for predicting no change", "least_change_taken_as_resolved": "26%"}, "mean bond length": {"bar": "missed, with an error in a change of 2.7% among films, against a bar of 2% and 22% for predicting no change", "least_change_taken_as_resolved": "4%"}, "mean coordination number": {"bar": "missed, with an error in a change of 13% (15% among films), against a bar of 10% and 69% for predicting no change", "least_change_taken_as_resolved": "17%"}}}, "known_limit": "In the comparison with measurements, five of nine films with much La or Zr had a calculated κ of 1.6 to 1.8 times the measured one, though two of LaLuO₃ had a third too little. So a rise in κ that comes from adding either may not be real.", "atoms_in_the_cell": {"La": 6, "O": 66, "Ta": 6, "Zr": 21}, "density_g_per_cm3": 6.097, "youngs_modulus_gpa": 121.651, "mean_coordination": 6.545, "mean_bond_length_angstrom": 2.183, "formation_energy_ev_per_atom": -3.575, "static_dielectric_constant": 22.535, "refractive_index": 2.128, "tauc_gap_ev": 5.088, "bulk_modulus_gpa": 98.44, "shear_modulus_gpa": 47.005, "electronic_dielectric_constant": 4.373, "hse06_gap_between_levels_at_gamma_ev": 5.065, "failures": [], "structure_from_the_learned_potential": {"cubic_cell_side_angstrom": 11.009, "positions_angstrom": {"La": [[9.302, 9.573, 3.996], [2.886, 4.628, 3.683], [10.565, 2.195, 2.951], [3.904, 9.502, 0.992], [2.426, 5.966, 9.111], [2.682, 2.412, 7.074]], "O": [[0.141, 5.38, 4.379], [9.811, 7.417, 5.274], [2.864, 6.963, 2.759], [4.163, 7.02, 10.568], [9.704, 7.397, 7.937], [1.621, 1.277, 3.417], [1.824, 8.248, 5.209], [9.081, 5.012, 6.398], [7.558, 8.449, 5.371], [6.244, 3.681, 7.357], [1.084, 4.049, 2.138], [5.621, 9.649, 10.272], [8.127, 7.611, 2.574], [6.286, 6.199, 6.229], [9.744, 4.433, 10.262], [7.006, 9.673, 3.107], [0.812, 5.734, 7.181], [5.917, 1.641, 10.212], [0.259, 0.92, 8.41], [7.026, 10.947, 1.136], [10.444, 3.216, 7.644], [3.05, 9.718, 9.907], [4.864, 0.477, 2.272], [3.052, 9.938, 3.384], [6.56, 0.216, 4.994], [4.399, 6.728, 7.924], [7.16, 5.042, 0.939], [7.708, 5.566, 8.704], [8.056, 2.187, 6.443], [5.065, 8.652, 5.123], [0.071, 9.431, 9.988], [1.238, 3.729, 10.049], [3.916, 1.171, 5.3], [9.052, 7.932, 10.523], [9.88, 1.839, 0.397], [3.828, 2.623, 2.597], [7.274, 8.356, 8.035], [1.712, 3.648, 5.518], [4.517, 4.11, 0.441], [8.59, 2.225, 9.138], [10.919, 9.559, 7.357], [8.465, 10.544, 7.165], [1.585, 9.115, 1.439], [10.255, 2.751, 5.189], [6.554, 2.512, 3.995], [3.653, 4.243, 8.065], [10.48, 0.185, 5.085], [4.814, 9.284, 7.702], [9.508, 9.558, 1.541], [6.715, 7.235, 10.773], [0.013, 7.886, 2.999], [4.523, 3.616, 5.535], [9.096, 4.178, 2.768], [5.412, 5.497, 2.95], [5.725, 0.687, 7.494], [2.948, 0.422, 8.06], [8.65, 0.847, 3.083], [5.534, 7.94, 1.927], [6.7, 2.363, 1.55], [3.635, 6.079, 5.591], [9.943, 6.255, 1.237], [2.08, 8.192, 7.807], [8.312, 10.457, 10.097], [3.627, 1.106, 10.932], [7.681, 5.806, 4.15], [1.134, 6.617, 10.945]], "Ta": [[4.884, 5.035, 6.768], [6.825, 0.634, 3.015], [10.967, 4.343, 5.943], [3.373, 0.886, 3.561], [4.795, 2.295, 0.819], [1.852, 8.375, 3.247]], "Zr": [[5.542, 7.935, 9.2], [6.385, 7.533, 3.795], [7.914, 1.257, 10.844], [8.418, 5.957, 10.576], [9.278, 9.291, 8.733], [8.249, 3.759, 7.837], [6.488, 9.858, 6.553], [10.844, 8.271, 0.703], [6.06, 2.067, 5.958], [5.342, 6.07, 0.934], [0.371, 4.884, 0.54], [1.504, 10.078, 8.684], [10.668, 2.495, 9.64], [8.18, 6.871, 6.628], [7.104, 4.164, 2.893], [7.629, 9.019, 0.973], [9.823, 1.087, 6.638], [0.306, 7.662, 6.658], [3.655, 7.971, 6.347], [4.626, 0.15, 9.218], [9.55, 6.161, 3.328]]}}, "structure_relaxed_by_dft": {"cubic_cell_side_angstrom": 11.003, "positions_angstrom": {"La": [[9.288, 9.561, 3.99], [2.892, 4.617, 3.685], [10.567, 2.191, 2.941], [3.894, 9.49, 0.995], [2.422, 5.968, 9.115], [2.68, 2.403, 7.084]], "O": [[0.133, 5.366, 4.374], [9.81, 7.403, 5.265], [2.855, 6.935, 2.749], [4.152, 7.024, 10.564], [9.702, 7.389, 7.927], [1.63, 1.296, 3.408], [1.822, 8.248, 5.201], [9.074, 4.997, 6.388], [7.558, 8.445, 5.365], [6.244, 3.694, 7.365], [1.09, 4.043, 2.128], [5.641, 9.645, 10.287], [8.11, 7.598, 2.561], [6.278, 6.203, 6.204], [9.725, 4.43, 10.234], [7.003, 9.665, 3.105], [0.806, 5.724, 7.18], [5.913, 1.637, 10.214], [0.277, 0.93, 8.375], [7.034, 10.953, 1.144], [10.444, 3.225, 7.643], [3.071, 9.694, 9.887], [4.869, 0.476, 2.274], [3.042, 9.93, 3.383], [6.554, 0.219, 4.989], [4.421, 6.717, 7.919], [7.141, 5.037, 0.937], [7.701, 5.582, 8.682], [8.054, 2.193, 6.446], [5.067, 8.652, 5.124], [0.064, 9.44, 9.987], [1.233, 3.748, 10.033], [3.91, 1.163, 5.31], [9.041, 7.931, 10.503], [9.886, 1.853, 0.403], [3.84, 2.62, 2.604], [7.267, 8.361, 8.032], [1.718, 3.65, 5.526], [4.505, 4.113, 0.453], [8.601, 2.211, 9.131], [10.921, 9.552, 7.353], [8.467, 10.539, 7.139], [1.576, 9.115, 1.437], [10.263, 2.729, 5.196], [6.549, 2.511, 3.993], [3.65, 4.239, 8.073], [10.489, 0.159, 5.069], [4.808, 9.286, 7.7], [9.49, 9.554, 1.537], [6.703, 7.226, 10.769], [0.001, 7.871, 2.987], [4.524, 3.61, 5.533], [9.092, 4.174, 2.76], [5.407, 5.497, 2.96], [5.725, 0.694, 7.493], [2.947, 0.422, 8.073], [8.653, 0.85, 3.09], [5.53, 7.946, 1.922], [6.69, 2.374, 1.553], [3.624, 6.079, 5.597], [9.919, 6.251, 1.226], [2.078, 8.167, 7.811], [8.312, 10.459, 10.078], [3.622, 1.088, 10.938], [7.685, 5.807, 4.155], [1.122, 6.612, 10.95]], "Ta": [[4.88, 5.028, 6.775], [6.823, 0.646, 3.02], [10.963, 4.342, 5.951], [3.377, 0.877, 3.565], [4.792, 2.294, 0.824], [1.844, 8.357, 3.24]], "Zr": [[5.54, 7.939, 9.198], [6.379, 7.537, 3.803], [7.92, 1.255, 10.837], [8.404, 5.958, 10.565], [9.266, 9.285, 8.719], [8.255, 3.76, 7.844], [6.491, 9.852, 6.544], [10.826, 8.272, 0.696], [6.06, 2.072, 5.964], [5.327, 6.074, 0.942], [0.353, 4.878, 0.538], [1.503, 10.066, 8.682], [10.676, 2.495, 9.627], [8.169, 6.853, 6.616], [7.094, 4.166, 2.89], [7.602, 9.014, 0.981], [9.835, 1.091, 6.618], [0.305, 7.657, 6.654], [3.65, 7.97, 6.342], [4.632, 0.142, 9.22], [9.54, 6.164, 3.32]]}}, "run_times": ["melt and quench on the learned potential PET-MAD-S 1.6 (with VASP's single points, to correct its pressure), 6 runs (96 to 100 atoms): 5,018 to 6,897 s each on 4 vCPUs (AMD EPYC).", "r²SCAN+rVV10 relaxation in VASP, 6 runs (96 to 100 atoms): 284 to 1,498 s each on 16 vCPUs (AMD EPYC, Intel Xeon).", "r²SCAN response to a field in VASP, 4 runs (96 to 100 atoms): 1,587 to 4,042 s each on 16 vCPUs (AMD EPYC, Intel Xeon).", "r²SCAN+rVV10 force constants in VASP, 4 runs (96 to 100 atoms): 604 to 1,046 s each on 16 vCPUs (AMD EPYC, Intel Xeon).", "r²SCAN+rVV10 elastic constants in VASP, 6 runs (96 to 100 atoms): 817 to 1,420 s each on 16 vCPUs (AMD EPYC, Intel Xeon).", "HSE06 levels in VASP, 4 runs (96 to 100 atoms): 390 to 499 s each on 16 vCPUs (AMD EPYC).", "r²SCAN optical spectrum in VASP, 4 runs (96 to 100 atoms): 930 to 1,309 s each on 16 vCPUs (AMD EPYC)."]}